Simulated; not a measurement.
{"formula": "ScCuAg2", "space_group": "I-4m2", "property": "optical response and colour of a metal", "method": {"name": "r²SCAN", "program": "dft", "known_error": "In our tests on 21 metals, its reflectance near 633 nm missed the measured one by 4 percentage points in the median, but by 19 to 28 in copper, TiN and AuAl₂, and in an earlier test by 38 in VN."}, "notes": ["The spectrum is that of independent particles, without local fields or spin–orbit coupling. The free electrons' damping isn't calculated, but taken as 0.1 eV. The transitions between bands are smeared by 0.1 eV, and their lifetimes, which would smooth peaks and dips, are left out.", "A reflectance is a flat surface's at normal incidence, and the colour is that of its mirror reflection in daylight. They and ε are means over polarisations. The film is free-standing and has that mean ε, and the sunlight is AM1.5G. The sphere is far smaller than the wavelength, and a value for a range is a mean over photon energy. The dip is the lowest clear local minimum from 390 to 750 nm, and its place is only rough.", "r²SCAN puts the filled d bands of Cu and Ag too high, so any transitions from them begin too low, in a true metal by some tenths of an eV.", "The lowest plasmon is taken as the first energy at which ε₁ rises through zero with an ε₂ under 2, or under 5 if that zero is sharp. The strongest peak of energy loss can lie far higher. Over 8 eV ε₁ often grazes zero, so the plasmon can be many eV wide, and another zero could have counted. Its energy hasn't been tested against measurement."], "values": {"unscreened_plasma_energy_of_free_electrons_eV": 4.83, "least_unscreened_plasma_energy_over_polarisations_eV": 3.65, "polarisation_of_plasmon_and_onset": "across c", "lowest_plasmon_eV": 10.11, "interband_onset_eV": null, "reflectance_percent": {"450 nm": 43, "550 nm": 47, "633 nm": 55, "650 nm": 56}, "permittivity_at_633_nm": {"ε1": -2.9, "ε2": 11}, "dip_in_reflectance": {"wavelength_nm": 490, "reflectance_percent": 39}, "interband_ε2": {"0.5 eV": 59, "0.75 eV": 53, "1 eV": 34, "1.25 eV": 17, "1.5 eV": 12, "2 eV": 9.8, "3 eV": 12, "5 eV": 5.5}, "plasmonic_quality_−ε1/ε2_at_633_nm": 0.27, "colour_CIELAB": {"L*": 74, "a*": 7, "b*": 6, "C*": 9}, "sunlight_absorbed_by_an_opaque_piece_percent": 41, "daylight_through_a_10_nm_film_percent": 42, "width_of_hyperbolic_range_eV": 0.0, "absorption_of_a_small_sphere_in_water_um2_per_um3": {"400 to 700 nm": 20, "700 to 1350 nm": 6.1}, "mean_interband_ε2_from_800_to_2500_nm": 34}, "structure": {"cell": {"a": 4.11, "c": 7.92}, "sites": [["Sc", "2a", 0, 0, 0], ["Cu", "2c", 0, 0.5, 0.25], ["Ag", "2b", 0, 0, 0.5], ["Ag", "2d", 0, 0.5, 0.75]], "relaxed_in": "r²SCAN", "starting_structure": "a calculated one from the Alexandria database"}, "ground_state": {"method": "r²SCAN", "program": "dft", "energy_above_hull_meV_per_atom": 109, "magnetic_order": "none"}, "notes_on_the_results": {"notes": ["The free electrons' plasma energy is 4.83 eV (5.3 across c and 3.6 along c). The plasmon is given for light polarised across c, where the crystal conducts best. That polarisation's ε₁ first rises through zero at 2.48 eV, but with an ε₂ of 7.3 that is too damped to count as a plasmon. The lowest zero that is sharp, or has little loss, is the plasmon at 10.11 eV.", "Up to 8 eV, the mean ε₂ of the transitions between bands has local peaks of 59 at 0.6 eV, 18 at 3.4 eV and 6.1 at 5.8 eV. For light polarised across c, the ε₂ of the transitions between bands is already over 1 at 0.3 eV, the lowest energy that is looked at, so no onset is given. A clear window, in which it stays under 1 just above the plasmon, is looked for only where the plasmon lies under 5 eV.", "At 633 nm, by axis, ε is −7.8 + 10i across c and 7.0 + 12i along c. Depending on the polarisation, it reflects 63% across c and 39% along c, a contrast of 24 points.", "Between 0.5 and 5 eV, a small sphere of it in water absorbs with its most prominent peak at 2.33 eV, where its cross-section for each volume is 25 μm² per μm³ and ε is −2.3 + 7.2i for the polarisation that absorbs most. By 5 eV that cross-section has risen further, to 102. The sphere's plasmon needs ε₁ near −3.5 and a small ε₂.", "From 1.33 eV to 2.48 eV, ε₁ is negative for one polarisation and positive for another, and that is the widest of several such stretches. But to count as hyperbolic it has to be larger in size than ε₂ in both, and no such range is 0.05 eV wide. Within that stretch it comes nearest at 2.06 eV, where ε is −6.2 + 8.8i across c and 7.8 + 11i along c."]}, "run_times": {"this_property": ["r²SCAN single point with independent-particle optics (4 atoms, 864 k-points, 62 bands, k·p interpolation between the k-points): 27 s on 4 vCPUs (AMD EPYC)."]}}